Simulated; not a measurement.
{"material": "amorphous SiO₂/largely crystalline HfO₂ with an oxide layer of 75% Zr and 25% Ti", "family": "dipole layers between amorphous silica and largely crystalline hafnia", "design": {"dopant": "Zr", "codopant": "Ti", "share": 25}, "added_cations_1e14_per_cm2": {"Ti": 1.81, "Zr": 5.44}, "method": "Learned potentials made this structure. NEP89 quenched the two films, and PET-MAD relaxed them, and then, with every mass set to 25 u, melted the middle of the stack at 5000 K, held it at 3200 K for 4.5 ps, cooled it to 1400 K in 9 ps and then to 100 K, and relaxed it. r²SCAN at 500 eV (PAW, Γ point, dipole correction) then relaxed it for up to 12 steps, towards 0.12 eV/Å. Atoms tagged 0 stayed where the potentials put them, and those tagged 2 moved as one body. The undoped stacks' and crystalline oxides' values were calculated beforehand in the DFT code, with the same PAW files. A threshold shift is the vacuum step of a blank, which is the same stack with a layer of HfO₂, less this stack's.", "check_against_measurements": "This method missed its check: for six elements, differences between mean shifts were 0.32 V off, where 0.25 was allowed and predicting no change gives 0.44. That supports a large change's direction, and not its size. The other quantities are unchecked. Measured with Ti alone, in other stacks: about +0.25 V for 1 nm of its oxide (Maeng et al., Applied Physics Letters 96, 082905, 2010). No measured shift was compared for Zr.", "limits": "There is no silicon channel, gate metal or fixed charge, and the layer was put at the interface by hand. The potentials have no explicit long-range electrostatics. PET-MAD's energies favour large dipoles more than r²SCAN's do, so it probably exaggerates differences between layers. The slab's free faces can set its gap. The melt's height is fixed by an assumed volume for each oxide, which the added thickness mostly repeats.", "note": "This is one small glass. Its step scatters from glass to glass by 0.6 to 1.2 V, depending on the layer, so only the mean of many is a prediction. A state's shares are as the DFT code divides it among the atoms, and another division would give other shares.", "zero_of_the_shifts": "The blank only adds HfO₂ to HfO₂, which should shift nothing, yet its vacuum step lies 0.26 ± 0.05 V from that of the stack with no layer, for an unknown cause. So the zero of these shifts is unsure by about that much, and those from the blank were mostly more negative than the measured ones. This layer's mean shift is negative from the blank and positive from the stack with no layer, so the calculation doesn't show which way it moves a threshold.", "threshold_shift_of_all_cells_V": {"mean": -0.047, "standard_error": 0.061, "cells": 127, "mean_from_the_stack_with_no_layer": 0.218}, "r2SCAN": {"vacuum_step_hafnia_less_silica_eV": -1.784, "slab_gap_eV": 3.844, "highest_filled_state_shares": {"O": 0.95, "Si": 0.01, "Hf": 0.02, "Zr": 0.0, "Ti": 0.01}, "lowest_empty_state_shares": {"O": 0.22, "Si": 0.01, "Hf": 0.03, "Zr": 0.06, "Ti": 0.68}, "threshold_shift_V": 1.01, "largest_force_left_eV_per_angstrom": 0.126, "dopants": {"Ti": {"effective_coordination_number": 3.87, "oxygen_bond_angstrom": 1.832, "share_of_its_oxygens_on_Si": 0.5, "share_of_its_oxygens_on_Hf": 0.12}, "Zr": {"effective_coordination_number": 4.72, "oxygen_bond_angstrom": 2.054, "share_of_its_oxygens_on_Si": 0.5, "share_of_its_oxygens_on_Hf": 0.46}}, "Si_O_Si_bridges": 40, "oxygens_on_one_Si": 16, "O_O_bonds": 0}, "structure_from_the_learned_potentials": {"cell_angstrom": [10.5, 10.5, 29.0], "elements": "O O O O O O Si O O O O Si O Si O O O O O O Si Si O O O Si O O Si Si O O Si O O O Si Si O O O Si O Si O Si O O O O O Si Si Si O O Si Si O Si O Si O Si O O O Si O O O Si O O O Hf O O O Hf Hf Hf O O O Hf Hf O O O O O O O O O O O Hf O O Hf O Hf O Hf O O Hf Hf O O Hf O O Hf Hf Hf O O O O O Hf Hf Hf O O O O O O Hf O O O Hf Hf O O Hf Hf O O O O Zr Zr Ti O Zr Ti O Zr Zr O O O O Zr O O O O O O O O", "tags": "100011010110110101000100011010111101001101001011100110001101101100100010121122221211212212122221111112212112212121122112222121111212211211122212111111111111111111111111", "positions_angstrom": [[8.959, 4.919, 14.305], [0.661, 9.747, 8.137], [6.392, 0.08, 5.872], [7.056, 6.276, 7.762], [9.391, 1.605, 11.819], [6.614, 4.321, 9.652], [3.548, 4.322, 8.384], [0.391, 0.14, 16.313], [1.014, 5.761, 5.514], [1.979, 8.637, 9.99], [0.609, 5.763, 13.216], [2.032, 4.522, 5.813], [5.04, 6.025, 11.557], [7.56, 8.953, 9.617], [0.21, 8.219, 6.019], [8.783, 1.991, 9.357], [8.786, 9.761, 6.862], [3.544, 5.458, 9.51], [6.623, 9.384, 8.286], [3.448, 2.837, 9.031], [7.683, 5.137, 8.693], [3.516, 0.284, 13.004], [4.848, 4.446, 7.415], [6.923, 8.059, 5.937], [3.56, 4.6, 5.161], [9.821, 6.88, 9.345], [5.031, 3.383, 11.758], [0.083, 6.417, 7.925], [1.602, 10.116, 9.441], [8.781, 2.547, 7.886], [6.898, 7.891, 10.658], [2.762, 4.378, 11.767], [2.336, 8.436, 11.538], [5.574, 5.353, 15.42], [0.452, 0.403, 5.759], [2.952, 1.711, 12.311], [10.4, 6.648, 6.315], [6.131, 1.59, 6.439], [1.03, 0.431, 10.725], [0.094, 6.863, 10.777], [1.228, 3.154, 5.364], [3.623, 3.229, 12.506], [7.602, 1.926, 6.999], [0.953, 1.858, 6.325], [8.988, 8.27, 9.144], [5.069, 4.354, 5.808], [8.723, 5.757, 9.726], [2.355, 0.035, 14.122], [7.048, 2.233, 11.236], [2.431, 1.623, 6.934], [10.278, 2.245, 7.379], [9.496, 10.459, 15.434], [8.273, 1.343, 10.72], [3.51, 1.493, 8.127], [5.62, 2.829, 5.488], [5.017, 1.381, 7.593], [0.093, 7.084, 12.391], [6.508, 3.75, 11.203], [8.871, 6.285, 5.829], [3.534, 5.651, 11.104], [3.442, 9.526, 11.994], [7.275, 6.494, 6.17], [9.205, 7.46, 13.17], [0.083, 4.538, 14.194], [2.263, 4.556, 7.425], [8.531, 4.134, 7.754], [7.866, 10.307, 10.46], [10.399, 9.663, 6.691], [6.222, 5.468, 5.415], [3.064, 0.186, 8.936], [2.78, 6.92, 11.664], [7.186, 9.444, 6.751], [6.412, 2.949, 14.907], [4.116, 10.267, 23.827], [2.516, 9.637, 17.613], [9.41, 7.696, 19.676], [9.352, 2.621, 21.825], [7.612, 7.827, 23.781], [7.618, 10.27, 23.829], [5.863, 3.868, 23.409], [5.999, 2.768, 19.614], [7.615, 1.21, 22.304], [2.42, 1.57, 18.219], [7.711, 3.945, 19.51], [4.114, 2.574, 23.776], [0.751, 0.366, 18.284], [4.118, 6.455, 22.303], [9.365, 0.091, 22.015], [0.48, 3.072, 13.665], [4.112, 5.018, 23.835], [0.487, 9.135, 19.297], [2.358, 2.614, 21.824], [0.618, 5.014, 23.839], [9.36, 7.868, 21.823], [5.867, 0.092, 22.012], [8.008, 4.102, 16.76], [6.326, 7.442, 13.642], [9.51, 6.361, 18.103], [2.496, 2.792, 19.803], [10.333, 3.66, 18.447], [4.488, 1.469, 16.224], [5.868, 9.12, 23.401], [5.861, 2.618, 21.821], [3.965, 5.34, 18.579], [7.613, 5.019, 23.839], [9.247, 2.506, 19.652], [7.546, 1.491, 20.27], [0.608, 2.572, 23.779], [9.362, 3.869, 23.413], [5.758, 8.035, 19.645], [5.867, 5.339, 22.019], [6.146, 1.317, 18.13], [7.615, 6.458, 22.309], [4.109, 6.741, 20.155], [7.657, 6.562, 16.115], [2.369, 9.117, 23.402], [0.619, 6.452, 22.306], [7.479, 10.327, 17.665], [4.269, 3.895, 19.995], [2.374, 7.864, 21.817], [7.608, 2.576, 23.782], [4.122, 7.825, 23.775], [9.366, 5.342, 22.027], [2.273, 8.025, 19.613], [4.115, 1.206, 22.301], [0.804, 5.229, 17.724], [0.66, 6.757, 20.241], [7.97, 8.995, 19.084], [0.649, 1.579, 20.139], [0.624, 7.823, 23.773], [8.187, 0.873, 15.844], [2.367, 5.336, 22.016], [9.366, 9.121, 23.407], [5.689, 6.703, 18.076], [0.765, 7.773, 15.586], [0.616, 10.264, 23.832], [7.43, 5.459, 18.122], [4.186, 0.274, 18.353], [4.218, 1.412, 20.069], [2.363, 0.088, 22.013], [0.614, 1.204, 22.306], [2.364, 3.868, 23.409], [5.684, 9.392, 18.187], [5.868, 7.867, 21.817], [2.354, 6.79, 18.078], [1.06, 8.414, 12.571], [0.551, 1.242, 12.663], [4.469, 3.618, 15.858], [7.356, 4.549, 15.211], [5.029, 0.488, 13.477], [5.742, 7.542, 15.518], [6.623, 6.674, 12.023], [5.613, 4.137, 17.937], [2.161, 9.106, 15.648], [6.048, 0.934, 15.1], [7.233, 4.882, 12.14], [8.93, 8.993, 15.929], [3.654, 3.475, 14.086], [3.062, 4.492, 16.93], [9.42, 7.148, 15.177], [3.843, 8.1, 15.421], [0.47, 4.999, 15.737], [2.054, 4.592, 19.243], [9.263, 0.901, 18.351], [9.982, 0.114, 13.923], [6.344, 9.561, 15.878], [3.914, 9.251, 19.796], [7.551, 6.664, 20.062]]}, "structure_after_r2SCAN": {"cell_angstrom": [10.5, 10.5, 29.0], "elements": "O O O O O O Si O O O O Si O Si O O O O O O Si Si O O O Si O O Si Si O O Si O O O Si Si O O O Si O Si O Si O O O O O Si Si Si O O Si Si O Si O Si O Si O O O Si O O O Si O O O Hf O O O Hf Hf Hf O O O Hf Hf O O O O O O O O O O O Hf O O Hf O Hf O Hf O O Hf Hf O O Hf O O Hf Hf Hf O O O O O Hf Hf Hf O O O O O O Hf O O O Hf Hf O O Hf Hf O O O O Zr Zr Ti O Zr Ti O Zr Zr O O O O Zr O O O O O O O O", "tags": "100011010110110101000100011010111101001101001011100110001101101100100010121122221211212212122221111112212112212121122112222121111212211211122212111111111111111111111111", "positions_angstrom": [[9.282, 4.899, 14.0], [0.661, 9.747, 8.137], [6.392, 0.08, 5.872], [7.056, 6.276, 7.762], [9.526, 1.523, 11.802], [6.688, 4.288, 9.683], [3.548, 4.322, 8.384], [0.825, 0.032, 15.974], [1.014, 5.761, 5.514], [2.084, 8.516, 9.836], [0.897, 5.719, 12.976], [2.032, 4.522, 5.813], [5.158, 5.861, 11.508], [7.566, 8.949, 9.602], [0.21, 8.219, 6.019], [8.801, 1.996, 9.36], [8.786, 9.761, 6.862], [3.592, 5.487, 9.462], [6.623, 9.384, 8.286], [3.448, 2.837, 9.031], [7.683, 5.137, 8.693], [3.747, 0.209, 12.678], [4.848, 4.446, 7.415], [6.923, 8.059, 5.937], [3.56, 4.6, 5.161], [9.82, 6.893, 9.327], [5.077, 3.266, 11.535], [0.083, 6.417, 7.925], [1.658, 10.01, 9.377], [8.781, 2.547, 7.886], [6.897, 7.886, 10.623], [2.836, 4.302, 11.665], [2.512, 8.362, 11.371], [5.892, 5.109, 15.101], [0.452, 0.403, 5.759], [3.079, 1.596, 12.006], [10.4, 6.648, 6.315], [6.131, 1.59, 6.439], [1.078, 0.257, 10.681], [0.132, 6.927, 10.726], [1.228, 3.154, 5.364], [3.696, 3.101, 12.305], [7.602, 1.926, 6.999], [0.953, 1.858, 6.325], [8.977, 8.265, 9.097], [5.069, 4.354, 5.808], [8.714, 5.78, 9.742], [2.658, -0.041, 13.852], [7.179, 2.174, 11.319], [2.431, 1.623, 6.934], [10.278, 2.245, 7.379], [9.857, 10.297, 15.232], [8.379, 1.299, 10.728], [3.51, 1.493, 8.127], [5.62, 2.829, 5.488], [5.017, 1.381, 7.593], [0.287, 7.098, 12.337], [6.592, 3.66, 11.204], [8.871, 6.285, 5.829], [3.641, 5.575, 11.058], [3.66, 9.445, 11.687], [7.275, 6.494, 6.17], [9.489, 7.452, 13.238], [0.374, 4.466, 13.903], [2.263, 4.556, 7.425], [8.531, 4.134, 7.754], [7.93, 10.279, 10.455], [10.399, 9.663, 6.691], [6.222, 5.468, 5.415], [3.064, 0.186, 8.936], [2.957, 6.873, 11.616], [7.186, 9.444, 6.751], [6.691, 2.746, 14.374], [4.508, 9.978, 23.4], [2.821, 9.289, 17.357], [9.765, 7.414, 19.244], [9.744, 2.331, 21.398], [8.004, 7.538, 23.354], [8.01, 9.98, 23.402], [6.255, 3.579, 22.982], [6.374, 2.434, 19.211], [8.007, 0.92, 21.877], [2.854, 1.243, 17.798], [8.078, 3.609, 19.0], [4.506, 2.285, 23.349], [1.125, 0.078, 17.954], [4.51, 6.165, 21.876], [9.757, -0.199, 21.588], [0.768, 2.987, 13.43], [4.504, 4.728, 23.408], [0.821, 8.848, 18.957], [2.75, 2.325, 21.397], [1.01, 4.725, 23.412], [9.752, 7.579, 21.396], [6.259, -0.198, 21.585], [8.247, 3.936, 16.148], [6.53, 7.278, 13.52], [9.906, 6.159, 17.607], [2.902, 2.471, 19.388], [10.684, 3.391, 18.023], [4.952, 1.2, 15.822], [6.26, 8.83, 22.974], [6.253, 2.328, 21.394], [4.318, 5.026, 18.249], [8.005, 4.73, 23.412], [9.615, 2.216, 19.226], [7.934, 1.213, 19.869], [1.0, 2.283, 23.352], [9.754, 3.58, 22.986], [6.19, 7.732, 19.196], [6.259, 5.049, 21.592], [6.471, 0.884, 17.829], [8.007, 6.168, 21.882], [4.482, 6.455, 19.765], [7.913, 6.557, 15.954], [2.761, 8.827, 22.975], [1.011, 6.162, 21.879], [7.85, 9.967, 17.218], [4.66, 3.579, 19.635], [2.766, 7.574, 21.39], [8.0, 2.287, 23.355], [4.514, 7.536, 23.348], [9.758, 5.053, 21.6], [2.674, 7.769, 19.187], [4.507, 0.916, 21.874], [1.199, 4.972, 17.419], [1.018, 6.447, 19.779], [8.181, 8.699, 18.781], [1.052, 1.308, 19.717], [1.016, 7.533, 23.346], [8.544, 0.738, 15.542], [2.759, 5.047, 21.589], [9.758, 8.832, 22.98], [5.981, 6.338, 17.69], [1.088, 7.644, 15.381], [1.008, 9.974, 23.405], [7.735, 5.113, 17.61], [4.572, -0.055, 17.944], [4.59, 1.098, 19.669], [2.755, -0.201, 21.586], [1.006, 0.915, 21.879], [2.756, 3.579, 22.982], [5.994, 8.886, 17.479], [6.26, 7.578, 21.39], [2.77, 6.49, 17.72], [1.3, 8.396, 12.472], [0.753, 1.103, 12.519], [4.813, 3.334, 15.558], [7.529, 4.358, 14.552], [5.283, 0.42, 13.044], [6.026, 7.467, 15.486], [6.719, 6.587, 11.932], [5.935, 3.77, 17.529], [2.45, 8.962, 15.304], [6.449, 0.728, 14.596], [7.282, 4.715, 12.264], [9.334, 8.9, 15.972], [3.809, 3.236, 13.886], [3.368, 4.17, 16.621], [9.759, 6.87, 15.165], [4.152, 8.002, 15.182], [0.764, 4.92, 15.444], [2.419, 4.283, 18.935], [9.631, 0.578, 17.996], [10.261, -0.161, 13.698], [6.808, 9.392, 15.314], [4.421, 8.954, 19.378], [7.946, 6.337, 19.626]]}, "run_times": ["melt and quench of 2 cells with the learned potential PET-MAD, 64 runs (168 atoms): 2,771 to 4,837 s each on 4 vCPUs (AMD EPYC, Intel Xeon).", "r²SCAN relaxation, 128 runs (168 atoms): 106 to 725 s each on 16 vCPUs (AMD EPYC, Intel Xeon).", "HSE06 single point, 4 runs (168 atoms): 511 to 561 s each on 16 vCPUs (AMD EPYC)."]}